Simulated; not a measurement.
{"reaction": "Sc(tfac)3 → Sc(tfac)2 + tfac", "what": "Loss of tfac from tris(trifluoroacetylacetonato)scandium as a radical, in the gas", "ligands": {"tfac": "trifluoroacetylacetonato"}, "about": "Each species is calculated as one uncharged molecule in vacuum, in its lowest form found, whatever its form in a real solid, liquid or vapour. Molecules are chosen to fill series, and some have never been made.", "series": ["Loss of tfac from M(tfac)3 as a radical, in the gas", "Loss of X from ScX3 as a radical, in the gas"], "method": {"program": "The DFT code, in Gaussian basis sets, with all electrons and scalar relativity (X2C).", "structures": "Shapes, conformers and spins were searched with the learned potential OrbMol-v2. The lowest few of each spin were then relaxed in PBE0-D3(BJ), which also gave the harmonic vibrations. That used x2c-TZVPPall on C and H, and the energies' basis on other atoms.", "energies": "Single points on those structures, each with a search for lower electronic states, in x2c-TZVPPall (quadruple zeta from K on) with added diffuse functions, and with no counterpoise correction. Open shells are unrestricted, and so is a singlet where that lowers it. Each species has the spin that is lowest in ωB97M-V, which is the main method. ωB97M(2) is a double hybrid. Its second-order term can fail badly for a partly filled d shell, above all in the first row.", "thermal_terms": "An ideal gas at 1 bar, of rigid rotors with PBE0-D3(BJ)'s unscaled harmonic vibrations. The entropy of modes under about 100 cm⁻¹ is damped by Grimme's formula. Only one conformer counts, so entropies and free energies of floppy molecules are rough. All the methods share these terms, and the spin–orbit shift.", "charges_and_bond_orders": "Intrinsic charges and spin populations come from the DFT code's own form of intrinsic atomic orbitals, and bond orders are Wiberg–Mayer indices in similar orbitals.", "spin_orbit_coupling": "Only degenerate radicals' first-order lowering is counted, from their PBE0 orbitals, or for a free atom from the DFT code's built-in PBE atom."}, "check_against_measurements": "This reaction counts as unchecked, as the check had too few cases like it. On 30 measured transition metals' bond enthalpies (nearly all to F, Cl or methyl, and none of them to Zr or Hf), ωB97M-V is off by a mean of 18 kJ/mol (4.8%), and passes the marks that were set beforehand.", "check_of_the_search": "Of 139 random reactions that were searched again, with 2.5 times the effort and other random starts, 0 of 263 species and 2 of 32 saddles came out over 4 kJ/mol lower. The largest fall in a barrier was 41 kJ/mol (13%). The reaction enthalpies moved by a mean of 0.1 kJ/mol (0.04%). That leaves out 1 whose repeat hadn't ended.", "doubts": ["Some of these results are doubtful; see the notes after them."], "products_less_reactants": {"enthalpy_at_298_K_kJ_per_mol": {"ωB97M-V": 486.4, "PBE0-D3(BJ)": 428.0, "r²SCAN-D4": 415.3, "ωB97M(2)": 489.6}, "agreement": "The 4 values agree on its sign. They span 74 kJ/mol, or 15% of ωB97M-V's.", "its_parts_kJ_per_mol": {"ωB97M-V electronic energy": 502.8, "spin–orbit shift": 0.0, "PBE0-D3(BJ) zero-point energy": -15.5, "heating to 298 K": -0.9}, "PBE0-D3(BJ)_entropy_at_298_K_J_per_mol_K": 204, "ωB97M-V_Gibbs_energy_at_1_bar_kJ_per_mol": {"298 K": 426, "500 K": 380, "700 K": 334}, "D3(BJ)_dispersion's_part_of_PBE0's_value_kJ_per_mol": 20.5}, "the_broken_bond_in_PBE0-D3(BJ)": {"ligand": "tfac", "binds": "by 2 of its 2 possible donor atoms", "distances_Å": {"Sc–O": [2.088, 2.092]}, "sum_of_those_bonds'_orders": 0.84, "ligand's_intrinsic_charge_e": -0.5, "ligand's_Bader_charge_e": -0.75, "electronic_energy_to_part_the_unrelaxed_fragments_kJ_per_mol": 596, "their_relaxation_afterwards_kJ_per_mol": {"the rest": -101, "the ligand": -51}}, "ceilings_on_the_rate": {"method": "A rough ceiling, as no path was searched: the equilibrium constant, times the rate at which the two products would rejoin if every collision of hard spheres 5 Å across did so, and at most kT/h. A barrier to rejoining, a change of spin or the need to line up makes the real rate lower, perhaps by powers of ten. It's the forward rate alone, in the high-pressure limit, so a small molecule at a reactor's pressure can be far slower, and a surface far faster. The rates aren't checked against measurements, and an error of 10 kJ/mol changes one 8-fold at 300 °C. The methods share their entropies, whose error can be tenfold too, and isn't in the spread.", "200 °C": {"log10_of_the_rate_per_s": {"ωB97M-V": -33.1, "PBE0-D3(BJ)": -26.6, "r²SCAN-D4": -25.2, "ωB97M(2)": -33.4}, "spread_across_methods_in_powers_of_ten": 8.2, "in_ωB97M-V": {"set_by": "the products' parting", "ΔH_kJ_per_mol": 485, "log10_of_the_prefactor_of_exp(−ΔH/RT)_per_s": 20.5}}, "300 °C": {"log10_of_the_rate_per_s": {"ωB97M-V": -23.6, "PBE0-D3(BJ)": -18.3, "r²SCAN-D4": -17.1, "ωB97M(2)": -23.9}, "spread_across_methods_in_powers_of_ten": 6.8, "in_ωB97M-V": {"set_by": "the products' parting", "ΔH_kJ_per_mol": 484, "log10_of_the_prefactor_of_exp(−ΔH/RT)_per_s": 20.6}}, "400 °C": {"log10_of_the_rate_per_s": {"ωB97M-V": -16.9, "PBE0-D3(BJ)": -12.4, "r²SCAN-D4": -11.4, "ωB97M(2)": -17.2}, "spread_across_methods_in_powers_of_ten": 5.8, "in_ωB97M-V": {"set_by": "the products' parting", "ΔH_kJ_per_mol": 484, "log10_of_the_prefactor_of_exp(−ΔH/RT)_per_s": 20.6}}}, "species": [{"species": "Sc(tfac)3", "name": "tris(trifluoroacetylacetonato)scandium", "formula": "C15H12F9O6Sc", "spin": "singlet", "starts_relaxed": {"by the learned potential": 32, "by DFT, until clearly higher": 2}, "in_PBE0-D3(BJ)": {"bonds_to_the_centre": [{"ligand": "tfac", "count": 3, "binds": "by 2 of its 2 possible donor atoms", "distances_Å": {"Sc–O": [2.082, 2.093]}, "sum_of_those_bonds'_orders": 0.84, "ligand's_intrinsic_charge_e": -0.5}], "angles_degrees": {"O–Sc–O": [81, 90, 91, 92, 93, 95, 96, 97, 168, 170, 171]}, "centre's_charge_e": {"intrinsic": 1.49, "Bader": 2.22}, "dipole_moment_D": 3.7, "highest_filled_level_eV": -7.38, "orbital_gap_eV": 4.92, "zero_point_energy_kJ_per_mol": 709.3, "entropy_at_298_K_J_per_mol_K": 858, "strongest_harmonic_infrared_bands_[cm⁻¹,km/mol]": [[1195, 661], [1248, 625], [1341, 1049], [1590, 757], [1678, 2125]], "atoms_Å": "Sc 0.000 0.000 0.000; F 2.354 0.507 4.138; C 2.536 -0.672 3.540; F 3.791 -1.060 3.780; F 1.720 -1.556 4.116; C 2.224 -0.558 2.041; O 1.035 -0.219 1.806; C 3.224 -0.818 1.125; C 3.007 -0.697 -0.261; C 4.121 -0.983 -1.214; O 1.905 -0.352 -0.763; H 4.199 -1.109 1.481; H 5.057 -1.213 -0.709; H 3.831 -1.826 -1.845; H 4.257 -0.124 -1.873; F -2.810 0.743 -3.757; C -1.645 1.386 -3.849; F -1.873 2.557 -4.450; F -0.842 0.673 -4.639; C -1.018 1.543 -2.457; O -0.798 0.446 -1.881; C -0.763 2.813 -1.974; C -0.189 3.019 -0.706; C 0.066 4.411 -0.224; O 0.133 2.082 0.071; H -1.010 3.666 -2.585; H -0.225 5.166 -0.951; H 1.127 4.516 0.010; H -0.481 4.567 0.707; F -0.191 -4.717 0.400; C -1.317 -4.203 -0.101; F -1.290 -4.365 -1.424; F -2.338 -4.918 0.377; C -1.417 -2.712 0.250; O -0.455 -2.031 -0.191; C -2.498 -2.266 0.985; C -2.648 -0.910 1.332; C -3.837 -0.474 2.123; O -1.823 -0.015 1.008; H -3.249 -2.973 1.297; H -4.510 -1.297 2.355; H -4.375 0.293 1.562; H -3.492 -0.010 3.049"}}, {"species": "Sc(tfac)2", "name": "bis(trifluoroacetylacetonato)scandium", "formula": "C10H8F6O4Sc", "spin": "doublet", "⟨S²⟩_in_ωB97M-V": 0.765, "starts_relaxed": {"by the learned potential": 32, "by DFT, until clearly higher": 3}, "in_PBE0-D3(BJ)": {"bonds_to_the_centre": [{"ligand": "tfac", "count": 2, "binds": "by 2 of its 2 possible donor atoms", "distances_Å": {"Sc–O": [1.982, 1.987]}, "sum_of_those_bonds'_orders": 1.2, "ligand's_intrinsic_charge_e": -0.71}], "angles_degrees": {"O–Sc–O": [89, 120, 121, 122]}, "centre's_charge_e": {"intrinsic": 1.42, "Bader": 2.05}, "centre's_intrinsic_spin_population": 0.29, "dipole_moment_D": 4.27, "highest_filled_level_eV": -4.49, "orbital_gap_eV": 1.53, "zero_point_energy_kJ_per_mol": 467.0, "entropy_at_298_K_J_per_mol_K": 646, "strongest_harmonic_infrared_bands_[cm⁻¹,km/mol]": [[153, 731], [163, 1102], [922, 1331], [1268, 3494], [1386, 713]], "atoms_Å": "Sc 0.000 0.000 0.000; F -2.070 -0.701 -4.130; C -2.831 -0.995 -3.069; F -2.810 -2.325 -2.924; F -4.085 -0.640 -3.362; C -2.304 -0.309 -1.823; O -1.095 -0.647 -1.527; C -3.103 0.582 -1.126; C -2.703 1.267 0.028; C -3.627 2.208 0.720; O -1.531 1.129 0.556; H -4.100 0.760 -1.499; H -3.780 1.879 1.752; H -3.172 3.200 0.770; H -4.591 2.280 0.221; F 2.060 -3.598 2.166; C 2.400 -2.392 2.635; F 1.700 -2.192 3.759; F 3.692 -2.440 2.970; C 2.099 -1.311 1.615; O 0.853 -1.256 1.282; C 3.114 -0.501 1.137; C 2.932 0.526 0.202; C 4.081 1.352 -0.263; O 1.780 0.818 -0.306; H 4.112 -0.672 1.510; H 3.887 2.406 -0.046; H 4.179 1.266 -1.348; H 5.017 1.056 0.206"}}, {"species": "tfac", "name": "the neutral radical of the trifluoroacetylacetonato ligand", "formula": "C5H4F3O2", "smiles": "CC(=O)C=C([O])C(F)(F)F", "spin": "doublet", "⟨S²⟩_in_ωB97M-V": 0.773}], "notes_on_the_results": {"doubts": ["Without the double hybrid the functionals' values of the reaction energy still span 71 kJ/mol, and no CCSD(T) decides between them."]}, "run_times": ["search over shapes, conformers and spins, with the learned potential OrbMol-v2, 3 runs (14 to 43 atoms): 53 to 405 s each on 4 vCPUs (AMD EPYC).", "PBE0-D3(BJ) relaxations and vibrations, in the DFT code (43 atoms): 822 s on 32 vCPUs (AMD EPYC).", "single points in four functionals, with PBE0's charges and bond orders, in the DFT code (43 atoms): 421 s on 32 vCPUs (Intel Xeon).", "PBE0-D3(BJ) relaxations and vibrations, in the DFT code (29 atoms): 3,353 s on 16 vCPUs (Intel Xeon).", "single points in four functionals, with PBE0's charges and bond orders, in the DFT code (29 atoms): 506 s on 16 vCPUs (AMD EPYC).", "PBE0-D3(BJ) relaxations and vibrations, in the DFT code (14 atoms): 89 s on 8 vCPUs (AMD EPYC).", "single points in four functionals, with PBE0's charges and bond orders, in the DFT code (14 atoms): 87 s on 8 vCPUs (AMD EPYC).", "PBE0-D3(BJ) single points of the two unrelaxed fragments, in the DFT code (29 atoms): 49 s on 16 vCPUs (AMD EPYC)."]}